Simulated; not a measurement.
{"formula": "Na6Si3OS8", "space_group": "P2_1/c", "property": "the band gap in LAK, TASK, mTASK or HLE17, semilocal stand-ins for a hybrid", "method": {"name": "a meta-GGA made for gaps, starting from the crystal as relaxed in r²SCAN", "program": "VASP 6.6.1", "settings": {"functional": "mTASK"}, "run_in": "mTASK", "in_general": "Each meta-GGA is self-consistent on the ground state's structure and magnetic order, without spin–orbit coupling. Against measured gaps, our mean signed errors for s–p semiconductors and for insulators over 4.5 eV were: TASK +0.1 and −0.5 eV, mTASK +0.4 and +0.5, LAK −0.2 and −2.4, HLE17 −0.3 and −1.7, and r²SCAN −0.6 and −2.5. All were low for oxides with empty d shells, and TASK averaged −0.7 in oxides and fluorides. VASP gives the levels, and our own scripts find the band edges. Any check in GPAW calls Libxc through a wrapper of our own for LAK and HLE17, and makes some of its PAW files afresh."}, "structure": {"cell": {"a": 6.798, "b": 14.33, "c": 17.489, "beta": 112.23}, "sites": [["Na", "4e", 0.0105, 0.0744, 0.0888], ["Na", "4e", 0.0712, 0.6521, 0.8626], ["Na", "4e", 0.1024, 0.1861, 0.3256], ["Na", "4e", 0.2739, 0.0622, 0.5277], ["Na", "4e", 0.3485, 0.5011, 0.2919], ["Na", "4e", 0.4592, 0.1726, 0.9869], ["Si", "4e", 0.1911, 0.6462, 0.6509], ["Si", "4e", 0.3043, 0.643, 0.1246], ["Si", "4e", 0.4884, 0.2321, 0.1754], ["O", "4e", 0.1874, 0.7417, 0.1295], ["S", "4e", 0.0869, 0.5381, 0.1229], ["S", "4e", 0.1026, 0.1164, 0.843], ["S", "4e", 0.2092, 0.2464, 0.072], ["S", "4e", 0.2464, 0.6757, 0.3417], ["S", "4e", 0.2863, 0.5622, 0.574], ["S", "4e", 0.4116, 0.141, 0.2603], ["S", "4e", 0.4179, 0.6357, 0.0301], ["S", "4e", 0.4365, 0.6289, 0.775]], "relaxed_in": "r²SCAN", "starting_structure": "a measured one from the Crystallography Open Database"}, "values": {"band_gap_in_mTASK_in_eV": 5.59, "excess_of_the_least_direct_gap_over_the_band_gap_in_mTASK_in_eV": 0}, "notes_on_the_results": {"notes": ["Band gap in mTASK, by VASP, on the structure that r²SCAN gave: 5.59 eV, direct, at the zone-boundary point k = (0.5, 0, 0). Here k is in the reciprocal axes of the conventional cell.", "Band gap in r²SCAN itself, by our DFT code in the ground state: 4.09 eV, indirect, from the zone-boundary point k = (0.5, 0, 0) to Γ."]}, "run_times": {"this_calculation": ["VASP, mTASK ground state and band-edge search (72 atoms, 8 k-points): 2.8 h on 16 vCPUs (Intel Xeon)."]}}